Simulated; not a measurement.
{"formula": "ScRuIrSn", "space_group": "F-43m", "property": "band gap", "method": {"name": "HSE06, without phonons or spin–orbit coupling, but for the values that name the coupling", "program": "dft", "known_error": "In our tests HSE06 closed several narrow gaps, of up to 0.3 eV, and an optical one of 0.75 eV. A zero can also be false where the real crystal has a lower symmetry."}, "values": {"band_gap_eV": 0.0, "band_gap_with_spin_orbit_eV": 0.0}, "structure": {"cell": {"a": 6.385}, "sites": [["Sc", "4a", 0, 0, 0], ["Ru", "4c", 0.25, 0.25, 0.25], ["Ir", "4d", 0.75, 0.75, 0.75], ["Sn", "4b", 0.5, 0.5, 0.5]], "relaxed_in": "r²SCAN", "starting_structure": "a calculated one from the Open Quantum Materials Database"}, "ground_state": {"method": "r²SCAN", "program": "dft", "energy_above_hull_meV_per_atom": 0, "band_gap_eV": 0.0, "band_gap_with_spin_orbit_eV": 0.0, "magnetic_order": "none"}, "notes_on_the_results": {"notes": ["The valence and conduction bands overlap, by at least 0.23 eV.", "When HSE06 is made self-consistent with spin–orbit coupling, any gap is still under 0.05 eV."]}, "run_times": {"this_property": ["HSE06 single point with band energies (4 atoms, 6×6×6 k-mesh, bands at 2 k-points): 23 s on 16 vCPUs (AMD EPYC).", "HSE06+SOC single point with band energies (4 atoms, 6×6×6 k-mesh, bands at 1 k-point): 62 s on 16 vCPUs (AMD EPYC).", "Together these used 23 vCPU-minutes."]}}